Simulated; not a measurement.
{"formula": "Cs2SnBr6", "space_group": "Fm-3m", "property": "relaxed structure and ground state", "method": {"name": "MS2", "program": "VASP 6.6.1", "in_general": "The crystal is relaxed with density functional theory in VASP, a plane-wave PAW code, using MS2, a meta-GGA functional, with spin. DFT starts from a learned potential's guess (PET-MAD or PET-OMat) where that lies near the starting structure, and from the starting structure too where the guess goes far. A few collinear magnetic orders are tried wherever a moment survives, and the relaxation keeps the starting symmetry unless such an order lowers it. All this is at 0 K, for perfectly ordered crystals, without zero-point energy, spin–orbit coupling, a Hubbard U or long-range dispersion forces. VASP gives the energies, forces and stresses, and our own optimiser moves the atoms and the cell, with the stress corrected for the finite cutoff. In our tests, runs on one structure settled in states up to 0.17 eV per atom apart, and volumes were up to 8% too small."}, "structure": {"cell": {"a": 11.018}, "sites": [["Cs", "8c", 0.25, 0.25, 0.25], ["Sn", "4a", 0, 0, 0], ["Br", "24e", 0.2381, 0, 0]], "relaxed_in": "MS2", "starting_structure": "a calculated one from the Materials Project", "before_relaxation": {"space_group": "Fm-3m", "cell": {"a": 10.986}, "sites": [["Cs", "8c", 0.25, 0.25, 0.25], ["Sn", "4a", 0, 0, 0], ["Br", "24e", 0.2394, 0, 0]]}}, "values": {"volume_Å3_per_atom": 37.15, "density_g_per_cm3": 4.29, "formation_energy_eV_per_atom": -1.342, "band_gap_eV": 2.01, "least_direct_gap_eV": 2.01, "magnetic_order": "none"}, "notes_on_the_results": {"notes": ["Relaxed Cs₂SnBr₆: space group Fm-3m, 9 atoms in the primitive cell, 37.15 Å³ per atom, 4.29 g/cm³", "Neighbours: Cs has 12 Br at 3.90 Å [CsBr₁₂ cuboctahedron]. Sn has 6 Br at 2.62 Å [SnBr₆ octahedron]. Br has 1 Sn at 2.62 Å and 4 Cs at 3.90 Å.", "Formation energy: −1.342 eV per atom, from bcc Cs (space group Im-3m), white Sn (space group I4_1/amd; MS2 puts this form 43 meV per atom lower than grey Sn) and solid Br₂ (space group Cmce).", "Magnetism: no moments survive from a start with parallel spins.", "Band gap (MS2): 2.01 eV, direct, at Γ."]}, "run_times": {"this_calculation": ["VASP, MS2 single point (9 atoms, 16 k-points, spin-polarised, light settings): 2.5 min on 4 vCPUs (Intel Xeon).", "The learned potential PET-OMat, finite-difference Hessian to precondition DFT's relaxation, 2 runs (9 atoms): 13 to 14 s each on 4 vCPUs (AMD EPYC).", "VASP, MS2 relaxation (9 atoms, 16 k-points, 3 steps): 6.5 min on 4 vCPUs (AMD EPYC).", "VASP, MS2 relaxation (9 atoms, 4×4×4 k-mesh, 3 steps): 2.5 min on 16 vCPUs (AMD EPYC).", "VASP, MS2 single point with band energies (9 atoms, 3×3×3 k-mesh, bands at 22 k-points): 5.1 min on 4 vCPUs (Intel Xeon).", "Together these used 98 vCPU-minutes."]}}